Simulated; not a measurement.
{"formula": "SrMgAg4Sn2", "space_group": "R-3m", "property": "band gap", "method": {"name": "HSE06, without phonons or spin–orbit coupling", "program": "dft", "known_error": "In our tests HSE06 closed several narrow gaps, of up to 0.3 eV, and an optical one of 0.75 eV. A zero can also be false where the real crystal has a lower symmetry."}, "values": {"band_gap_eV": 0.0, "band_gap_with_spin_orbit_eV": null}, "structure": {"cell": {"a": 4.754, "c": 27.508}, "sites": [["Sr", "3a", 0, 0, 0], ["Mg", "3b", 0, 0, 0.5], ["Ag", "6c", 0, 0, 0.1389], ["Ag", "6c", 0, 0, 0.4029], ["Sn", "6c", 0, 0, 0.2475]], "relaxed_in": "r²SCAN", "starting_structure": "a calculated one from the Alexandria database"}, "ground_state": {"method": "r²SCAN", "program": "dft", "energy_above_hull_meV_per_atom": 92, "band_gap_eV": 0.0, "band_gap_with_spin_orbit_eV": 0.0, "magnetic_order": "none"}, "notes_on_the_results": {"notes": ["HSE06 with spin–orbit coupling wasn't run, since so plain a metal would have no gap with it either."]}, "run_times": {"this_property": ["HSE06 single point with band energies (8 atoms, 100 k-points, bands at 6 k-points): 26 s on 16 vCPUs (AMD EPYC)."]}}